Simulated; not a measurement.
{"formula": "C8H16Br2CuN8O2", "space_group": "P2_1/c", "property": "magnetic ground state among collinear orders", "method": {"name": "r²SCAN+rVV10", "program": "dft", "known_error": "On insulators without a U in our tests, it told rightly whether a magnet has a net moment or is an antiferromagnet in 124 of 135, missed measured ordered moments by 0.4 μB on average, and gave an order to 9 of 22 that really have none. Its competing phases and elements may have used any of our builds. Put on one zero, their energies agreed within 0.13 meV per atom in nine of ten, but about one magnetic run in fifty ended in another state."}, "notes": ["The moments are spins alone, and a site's is that within a sphere whose radius is about 0.4 of its atom's shortest bond.", "A label such as N2 counts that element's sites, in the structure's order.", "Without a U, the gap in r²SCAN+rVV10 of a compound with moments on an open d shell can be several times too narrow."], "caution": "Some of these results are doubtful; see the notes after them.", "values": {"magnetic_order": "ferromagnetic", "kind_of_order_is_decided_in_this_method": false, "net_moment_μB_per_formula_unit": 1.0, "magnetisation_T": 0.031, "site_moments_μB": {"Cu": 0.58, "N2": 0.04, "Br": 0.1}, "list_of_orders": [{"order": "spins opposed in none of the Cu–Cu pairs at 6.07 Å and all at 10.74 Å", "energy_meV_per_magnetic_atom": 0.0}, {"order": "parallel spins", "energy_meV_per_magnetic_atom": 0}, {"order": "spins opposed in half of the Cu–Cu pairs at 6.07 Å and none at 10.74 Å", "energy_meV_per_magnetic_atom": 0.2}, {"order": "spins opposed in half of the Cu–Cu pairs at 6.07 Å and all at 10.74 Å", "energy_meV_per_magnetic_atom": 0.2}, {"order": "spins opposed in all of the Cu–Cu pairs at 6.07 Å and none at 10.74 Å", "energy_meV_per_magnetic_atom": 0.5}]}, "structure": {"cell": {"a": 10.743, "b": 8.287, "c": 8.877, "beta": 105.77}, "sites": [["Cu", "2a", 0, 0, 0], ["C", "4e", 0.1375, 0.0128, 0.3431], ["C", "4e", 0.2135, 0.5435, 0.1323], ["C", "4e", 0.3321, 0.6503, 0.1747], ["C", "4e", 0.4872, 0.2194, 0.4118], ["O", "4e", 0.4022, 0.6192, 0.0648], ["N", "4e", 0.0142, 0.6945, 0.7794], ["N", "4e", 0.0587, 0.5621, 0.7227], ["N", "4e", 0.0622, 0.702, 0.9284], ["N", "4e", 0.139, 0.5717, 0.9708], ["H", "4e", 0.1514, 0.5677, 0.2083], ["H", "4e", 0.1887, 0.1243, 0.3417], ["H", "4e", 0.2392, 0.0842, 0.6403], ["H", "4e", 0.3044, 0.7217, 0.6716], ["H", "4e", 0.3883, 0.6201, 0.2944], ["H", "4e", 0.4183, 0.1955, 0.2977], ["H", "4e", 0.442, 0.1907, 0.5043], ["H", "4e", 0.4852, 0.6526, 0.5816], ["Br", "4e", 0.2226, 0.0857, 0.0165]], "relaxed_in": "r²SCAN+rVV10", "starting_structure": "a measured one from the Crystallography Open Database"}, "ground_state": {"method": "r²SCAN+rVV10", "program": "dft", "energy_above_hull_meV_per_atom": 323}, "notes_on_the_results": {"notes": ["By their coarse meshes of k-points, the list's energies can be several meV off.", "The lowest orders that were compared lie within 1 meV per magnetic atom of each other, so in this method the crystal would order only below about 10 K, if at all, unless other pairs of spins couple more strongly.", "The magnetic order is undecided, since the lowest states are too close to rank with confidence. One of them has opposed spins and no net moment, and the values are for another.", "This is the lowest state found from seven collinear starts. The list's distances and energies, per Cu, are from rougher runs with fewer k-points, on the structure relaxed from parallel spins. With the full k-points, and relaxed only where that promised a gain, the best other state lies within 0.1 meV per Cu of it. In the rougher runs, an opposed order at +0.5 meV per Cu has a gap in r²SCAN+rVV10 that is 0.06 eV wider than parallel spins'. The list leaves out further states, from +0.5 up."]}}